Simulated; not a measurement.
{"formula": "WMoSe4", "space_group": "Cmm2", "property": "point defect", "of": {"defect": "Re on Mo's site"}, "method": {"name": "DD-RSH-CAM supercell at one k-point, with the atoms held where r²SCAN+rVV10 left them after a search in PBEsol, and corrected for its size", "program": "VASP 6.6.1, with our DFT code for the band gap and the permittivities, and pydefect 0.10.1 for the correction", "known_error": "Seventeen donors' levels were 0.19 eV from measured ones on average, but the six deeper than 0.1 eV were 0.4 off and the worst 1.7."}, "notes": ["Charges from +3 to −1 were calculated, in a supercell of 48 atoms whose images lie 10.1 Å apart. There, at one mean-value k-point, away from Γ, VASP relaxed 14 defect structures with PBEsol, and then, with r²SCAN+rVV10, the best at each charge that the defect held. A relaxation stops, often at its first step in the second functional, once it is predicted to gain under 4 meV more in the first or 8 meV in the second, and that gain is counted. One that runs out of steps may have up to 50 meV left. The size correction (after Kumagai and Oba) uses a static permittivity of 6.2 to 15.4 by axis.", "Where Re has a partly filled d or f shell, its levels are less sure, since its structures and spins are r²SCAN's, and a hybrid too can misplace such a shell.", "Only the nearest neighbours are listed, so longer bonds may be left out."], "caution": "Some of these results are doubtful; see the notes after them.", "structure": {"cell": {"a": 3.311, "b": 13.329, "c": 5.713}, "sites": [["W", "2a", 0, 0, 0], ["Mo", "2b", 0, 0.5, 0.4978], ["Se", "4e", 0, 0.1247, 0.3323], ["Se", "4e", 0, 0.3756, 0.8327]], "relaxed_in": "r²SCAN+rVV10", "starting_structure": "a calculated one from the Open Quantum Materials Database"}, "values": {"host_band_gap_eV": 1.49, "stable_charges": [1, 0], "further_charges_may_be_stable": true, "transition_levels": [{"charges": "+1/0", "above_valence_band_eV": null, "below_conduction_band_eV": null}]}, "ground_state": {"method": "r²SCAN+rVV10", "program": "our DFT code", "energy_above_hull_meV_per_atom": 6, "magnetic_order": "none"}, "notes_on_the_results": {"notes": ["VASP then ran DD-RSH-CAM on three of the defect's structures and on the perfect cell, with the atoms held. Those are the states that were stable in r²SCAN or might become so, and the hybrid hasn't tested any other charge. The valence-band top is the perfect cell's highest level, moved by r²SCAN's step from its k-point to the true top, and the gap of 1.5 eV is DD-RSH-CAM's by our DFT code. These values leave out spin–orbit coupling, which narrows the ground state's gap by 0.04 eV. DD-RSH-CAM's share of exact exchange falls from 100% at short range to 8% at long range, which is the inverse of the crystal's electronic permittivity, and is half way between at 0.4 Å. Where a band edge is made of d levels whose shell isn't full, DD-RSH-CAM's gap can be far too wide: by 1 to 3 eV in the monoxides from MnO to NiO (Liu et al., 2020, J. Phys.: Condens. Matter 32, 015502). In our tests it is 0.7 eV too wide in TiO₂, whose shell is empty, and in LiCoO₂, whose cobalt has no moment, it is 6.5 eV where HSE06 gives 4.2.", "A carrier is widely spread in the hybrid. In so small a cell its exchange with itself and the size correction then make its level too deep, so that isn't settled.", "A charge of −1 isn't counted, since its last carriers are probably the band's own, which only so small a cell holds near the defect.", "As the Fermi level rises through the gap, the defect's charge seems to go from +1 to 0, then −1. (+1/0) isn't settled, and came out 1.11 eV above the valence-band top and 0.38 eV below the conduction-band bottom. (0/−1) isn't settled, and came out 1.43 eV above the valence-band top and 0.06 eV below the conduction-band bottom.", "Counting from the valence-band top, the study from r²SCAN+rVV10's energies, in HSE06's gap of 1.5 eV, has (+1/0) at 1.30 eV. That puts (+1/0) 0.20 eV below HSE06's conduction-band bottom.", "At a charge of +1, it has 6 Se at 2.52 Å, where Mo had 6 Se at 2.53 Å. At a charge of 0, with one unpaired electron and 39% of the atoms' spin on one Re, it has 6 Se at 2.49 to 2.53 Å, where Mo had 6 Se at 2.53 Å. At a charge of −1, it has 6 Se at 2.48 to 2.55 Å, where Mo had 6 Se at 2.53 Å, and lies 0.3 Å off the site.", "At a charge of 0 and −1 a carrier has a wide orbital, which in so small a cell gains up to 0.16 eV too much by exchange with itself, so it may be bound that much less.", "The remaining notes are on the crystal's structure and ground state.", "Another structure of this formula, one from the Materials Project in space group P-6m2, lies 5 meV per atom below the crystal.", "At its size, the gap in r²SCAN+rVV10 is typically 20 to 40% too narrow, by our tests, and can be under half the real one."]}, "run_times": {"this_property": ["Our DFT code, r²SCAN DFPT permittivity and Born charges with their ground state (6 atoms, 144 k-points, further k-points of its own for the field's response): 24 s on 16 vCPUs (AMD EPYC).", "Our DFT code, RPA@r²SCAN dielectric matrix at one q-point with its ground state (6 atoms, 6 k-points, 1,132 empty bands, 150 eV screening cutoff): 29 s on 16 vCPUs (AMD EPYC).", "Our DFT code, DD-RSH-CAM single point (6 atoms, 144 k-points): 51 s on 16 vCPUs (AMD EPYC).", "Our DFT code, DD-RSH-CAM's screened stand-in single point with band energies (6 atoms, 144 k-points, bands at 4 k-points): 97 s on 16 vCPUs (AMD EPYC).", "Our DFT code, r²SCAN single point, 2 runs (6 atoms): 8 s (80 k-points) and 12 s (360 k-points) on 4 vCPUs (AMD EPYC).", "Our DFT code, r²SCAN single point with band energies, 4 runs (6 atoms): from 9 s (80 k-points, bands at 10 k-points) to 15 s (80 k-points, bands at 100 k-points) on 4 vCPUs (AMD EPYC), summing to 47 s.", "Our DFT code, HSE06 single point with band energies (6 atoms, 144 k-points, bands at 4 k-points): 81 s on 16 vCPUs (AMD EPYC).", "Our DFT code, r²SCAN DFPT Γ-point phonons, permittivity and Born charges with their ground state (6 atoms, 144 k-points, further k-points of its own for the field's response): 37 s on 16 vCPUs (AMD EPYC).", "pydefect, finite-size charge corrections, 15 runs: 2 to 3 s each on 4 vCPUs (AMD EPYC), summing to 33 s.", "Its runs, timed or not, include those on the perfect crystal, and the semilocal search for the defect's structures."]}}